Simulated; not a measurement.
{"formula": "Ba3CaTc2O9", "space_group": "P-3m1", "property": "effective masses", "method": {"name": "r²SCAN without spin–orbit coupling or phonons, as the bare bands' conductivity masses, averaged over each edge's carriers at 300 K", "program": "The DFT code and BoltzTraP2 26.3.1", "known_error": "We have no test on magnets, whose masses depend strongly on the functional."}, "notes": ["A carrier's mass is the harmonic mean over directions.", "The distance to the next band is the least at one k-point, among the states within 0.1 eV of the edge.", "The masses are averaged over magnetic domains.", "The moments are held in their order, which a real crystal may have lost at 300 K. Another order, even of nearly the same energy, can halve or double a heavy mass.", "The remaining notes are on the crystal's structure and ground state.", "r²SCAN can choose the wrong magnetic order, or give one to a crystal that really has none."], "caution": "Some of these results are doubtful; see the notes after them.", "structure": {"cell": {"a": 5.822, "c": 7.176}, "sites": [["Ba", "1a", 0, 0, 0], ["Ba", "2d", "1/3", "2/3", 0.3337], ["Ca", "1b", 0, 0, 0.5], ["Tc", "2d", "1/3", "2/3", 0.8399], ["O", "3e", 0.5, 0, 0], ["O", "6i", 0.1791, 0.8209, 0.688]], "relaxed_in": "r²SCAN", "starting_structure": "a calculated one from the Alexandria database"}, "values": {"electron_mass_mₑ": 1.8, "electron_masses_by_direction_mₑ": {"in the ab plane": 2.4, "along c": 1.2}, "electron_density_of_states_mass_mₑ": 5.0, "effective_density_of_conduction_states_at_300_K_per_cm3": 2.8e+20, "distance_to_the_next_conduction_band_of_its_spin_eV": 0.03, "hole_mass_mₑ": 2.9, "hole_masses_by_direction_mₑ": {"in the ab plane": 2.1, "along c": 16}, "hole_density_of_states_mass_mₑ": 7.5, "effective_density_of_valence_states_at_300_K_per_cm3": 5.1e+20, "distance_to_the_next_valence_band_of_its_spin_eV": 0.0}, "ground_state": {"method": "r²SCAN", "program": "dft", "energy_above_hull_meV_per_atom": 0, "magnetic_order": "antiferromagnetic", "kind_of_order_is_decided_in_this_method": false}, "notes_on_the_results": {"notes": ["The gap of these bands, 0.11 eV, is well under HSE06's, 1.40, but HSE06 can overstate the gaps of such compounds, so either may be the nearer.", "The real crystal may be a metal, without these band edges.", "The magnetic cell is twice as large as the crystal's primitive cell. That folds the bands, so the next band can be the same one, brought from another wavevector.", "The remaining notes are on the crystal's structure and ground state.", "The magnetic order is in doubt, since the runs that ranked the orders may have filled the orbitals differently.", "In its magnetic order, a distortion strains the crystal by up to 1.5% and shifts atoms by up to 0.02 Å, which is averaged out in the structure that is given.", "Without a U, the gap in r²SCAN of a compound with moments on an open d shell can be several times too narrow."]}, "run_times": {"this_property": ["r²SCAN single point with band energies, 6 runs (30 atoms, 288 k-points, spin-polarised): from 43 s (bands at 40 k-points) to 4.7 min (bands at 270 k-points) on 16 vCPUs, summing to 13 min.", "BoltzTraP2, band interpolation and Boltzmann transport (30 atoms, 12 bands, 563 irreducible k-points): 33 s on 4 vCPUs (Intel Xeon).", "Together these used 3.4 vCPU-hours."]}}